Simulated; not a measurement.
{"material": "amorphous SiO₂/largely crystalline HfO₂ with an oxide layer of Al, at 10.9×10¹⁴ cations/cm²", "family": "thinner and thicker dipole layers between amorphous silica and largely crystalline hafnia", "design": {"dopant": "Al", "codopant": null, "share": 50, "cations": 12}, "added_cations_1e14_per_cm2": {"Al": 10.88}, "method": "Learned potentials made this structure. NEP89 quenched the two films, and PET-MAD relaxed them, and then, with every mass set to 25 u, melted the middle of the stack at 5000 K, held it at 3200 K for 4.5 ps, cooled it to 1400 K in 9 ps and then to 100 K, and relaxed it. r²SCAN at 500 eV (PAW, Γ point, dipole correction) then relaxed it for up to 12 steps, towards 0.12 eV/Å. Atoms tagged 0 stayed where the potentials put them, and those tagged 2 moved as one body. The undoped stacks' and crystalline oxides' values were calculated beforehand in the DFT code, with the same PAW files. A threshold shift is the vacuum step of a blank, which is the same stack with a layer of HfO₂, less this stack's. The blank's layer has as many cations as this one. What HSE06 adds to the blank is taken from a blank with eight. No cell was tested for whether bonds still join the silica to the hafnia.", "check_against_measurements": "At this dose the method failed its check. With La, Al and Y, mean shifts from the blank were 0.37 V off, where predicting no shift gives 0.29, though the three came out in the measured order. From the stack with no layer, which wasn't the check's zero, they were 0.20 V off. The measured values were interpolated or scaled from other doses, and the other elements and quantities are unchecked at this one. Measured with Al alone, in other stacks: +40 mV for each 10¹⁴/cm² (Suarez-Segovia et al., IEEE Electron Device Letters), and +0.12 V for 0.56 nm of its oxide (Zheng et al., IEEE Transactions on Electron Devices, 2022).", "limits": "There is no silicon channel, gate metal or fixed charge, and the layer was put at the interface by hand. The potentials have no explicit long-range electrostatics. PET-MAD's energies favour large dipoles more than r²SCAN's do, so it probably exaggerates differences between layers. The slab's free faces can set its gap. The melt's height is fixed by an assumed volume for each oxide, which the added thickness mostly repeats.", "note": "This is one small glass. Its step scatters from glass to glass by 0.6 to 1.2 V, depending on the layer, so only the mean of many is a prediction. A state's shares are as the DFT code divides it among the atoms, and another division would give other shares.", "zero_of_the_shifts": "The blank only adds HfO₂ to HfO₂, which should shift nothing, yet its vacuum step lies 0.41 ± 0.05 V from that of the stack with no layer, for an unknown cause. So the zero of these shifts is unsure by about that much, and those from the blank were mostly more negative than the measured ones.", "threshold_shift_of_all_cells_V": {"mean": 0.295, "standard_error": 0.088, "cells": 125, "mean_from_the_stack_with_no_layer": 0.718}, "r2SCAN": {"vacuum_step_hafnia_less_silica_eV": -0.935, "slab_gap_eV": 4.514, "highest_filled_state_shares": {"O": 0.95, "Si": 0.0, "Hf": 0.05, "Al": 0.0}, "lowest_empty_state_shares": {"O": 0.41, "Si": 0.0, "Hf": 0.58, "Al": 0.01}, "threshold_shift_V": -0.411, "largest_force_left_eV_per_angstrom": 0.251, "dopants": {"Al": {"effective_coordination_number": 3.91, "oxygen_bond_angstrom": 1.781, "share_of_its_oxygens_on_Si": 0.28, "share_of_its_oxygens_on_Hf": 0.53}}, "Si_O_Si_bridges": 43, "oxygens_on_one_Si": 10, "O_O_bonds": 0}, "HSE06_on_that_structure": {"vacuum_step_hafnia_less_silica_eV": -1.028, "slab_gap_eV": 5.574}, "structure_from_the_learned_potentials": {"cell_angstrom": [10.5, 10.5, 29.0], "elements": "O Si Si Si O O O Si O O O O O O O Si O O Si Si O O Si O O Si O O Si O Si O Si O Si O O O Si O O O O O Si Si O O O Si O O O O Si O O Si O O O O O Si O Si O Si Si Si O O O O Hf O O O Hf Hf O Hf O Hf Hf O O Hf O O O O Hf O O O O Hf Hf O O O Hf O O Hf O O O O Hf O Hf Hf O O Hf Hf Hf O O O O O O O O O Hf O O Hf Hf Hf Hf O O O O Hf O O O O O O O O O Al Al O O Al Al Al Al Al O O O Al Al O O O O O O Al O Al Al O", "tags": "000101011001010100111011011100010111100000010000100101010111101011000101121212111112222212121112122222221121222112121211212212111121221211222111111111111111111111111111111111", "positions_angstrom": [[7.743, 0.365, 5.361], [9.655, 6.299, 7.98], [7.18, 1.645, 6.236], [8.316, 6.842, 10.71], [1.966, 5.513, 5.563], [2.767, 4.11, 9.508], [10.245, 7.582, 7.195], [2.461, 9.319, 10.156], [1.158, 10.198, 10.59], [6.762, 8.245, 5.166], [7.498, 1.3, 7.814], [9.96, 1.728, 10.596], [8.402, 5.485, 7.329], [6.401, 10.142, 11.951], [0.429, 5.288, 7.901], [9.589, 1.625, 12.215], [3.124, 0.401, 6.587], [3.268, 7.054, 7.325], [0.803, 8.798, 15.217], [2.006, 3.642, 10.85], [6.835, 6.604, 10.18], [9.973, 4.476, 5.609], [5.336, 6.621, 10.787], [5.13, 7.904, 11.761], [5.882, 6.712, 7.154], [1.73, 7.555, 12.642], [8.352, 8.25, 11.492], [7.613, 10.137, 9.81], [1.796, 0.036, 7.457], [5.55, 1.588, 6.037], [4.544, 6.226, 7.912], [2.345, 8.063, 11.202], [3.195, 3.532, 8.004], [9.341, 6.78, 9.474], [10.261, 5.258, 12.098], [8.707, 5.612, 11.717], [0.465, 6.682, 12.156], [1.057, 1.199, 8.352], [6.973, 10.341, 8.363], [4.412, 6.795, 5.027], [4.245, 4.676, 7.53], [9.366, 8.758, 5.175], [4.045, 2.17, 8.112], [5.038, 5.282, 11.556], [7.913, 9.271, 5.756], [8.308, 4.665, 5.932], [7.144, 5.593, 5.128], [2.264, 9.379, 8.503], [2.0, 2.054, 10.681], [2.872, 6.86, 5.748], [5.365, 10.351, 8.005], [4.452, 6.669, 9.449], [7.734, 9.245, 7.404], [3.967, 9.89, 10.501], [6.051, 6.814, 5.542], [0.551, 4.333, 11.027], [7.751, 3.126, 5.906], [7.882, 9.793, 11.379], [8.315, 2.549, 12.59], [3.067, 1.701, 14.323], [0.385, 1.971, 13.148], [1.903, 3.441, 6.992], [1.111, 8.704, 13.619], [0.908, 4.65, 6.469], [2.724, 6.645, 13.538], [4.895, 9.505, 11.808], [0.64, 10.018, 6.486], [0.274, 8.526, 5.995], [4.538, 0.976, 7.155], [0.845, 1.162, 9.986], [1.712, 7.989, 5.357], [8.974, 0.1, 12.247], [6.936, 8.302, 16.187], [2.115, 5.777, 22.152], [9.947, 2.204, 19.832], [10.088, 2.282, 21.945], [2.765, 1.621, 17.066], [2.116, 9.278, 22.155], [4.623, 2.156, 19.787], [4.286, 5.327, 18.73], [0.666, 2.099, 18.265], [9.908, 5.847, 19.826], [8.716, 7.514, 20.184], [3.581, 9.276, 23.552], [6.246, 0.533, 22.45], [7.361, 2.285, 22.153], [4.833, 5.783, 21.968], [6.246, 7.531, 22.45], [0.643, 9.373, 18.318], [4.876, 0.53, 23.925], [3.608, 7.137, 19.514], [7.692, 4.033, 23.969], [7.21, 7.386, 18.734], [5.78, 3.938, 19.736], [8.109, 2.498, 18.945], [7.358, 9.283, 22.155], [8.936, 6.128, 15.656], [3.581, 2.276, 23.552], [8.838, 2.282, 23.533], [10.13, 7.532, 23.9], [7.69, 0.534, 23.968], [10.086, 5.781, 21.945], [3.58, 5.777, 23.55], [4.833, 9.282, 21.969], [0.903, 7.534, 20.274], [1.917, 0.429, 18.562], [2.433, 7.526, 23.968], [8.803, 0.404, 20.098], [2.433, 4.027, 23.968], [4.876, 7.528, 23.925], [1.001, 0.527, 22.433], [7.106, 4.316, 14.35], [1.877, 7.62, 18.413], [1.001, 4.027, 22.43], [3.124, 9.234, 18.265], [2.433, 0.526, 23.973], [7.286, 0.475, 18.792], [8.838, 5.78, 23.532], [1.896, 3.583, 17.301], [0.298, 4.047, 20.247], [10.132, 4.028, 23.901], [8.401, 9.158, 18.261], [10.129, 0.531, 23.901], [4.876, 4.03, 23.926], [6.074, 7.706, 20.31], [4.834, 2.283, 21.969], [5.979, 0.457, 20.354], [2.4, 5.73, 17.684], [4.513, 9.082, 19.829], [8.203, 5.314, 18.958], [2.116, 2.275, 22.154], [3.129, 6.031, 15.446], [1.0, 7.528, 22.43], [8.837, 9.281, 23.533], [9.856, 9.178, 19.848], [7.36, 5.782, 22.153], [1.974, 3.982, 15.248], [10.381, 6.87, 18.141], [7.691, 7.531, 23.967], [6.246, 4.032, 22.451], [10.086, 9.281, 21.945], [5.578, 1.542, 18.121], [0.767, 0.542, 20.314], [5.796, 9.148, 18.276], [10.116, 4.588, 13.558], [7.576, 0.511, 16.697], [5.222, 2.754, 12.587], [4.79, 0.016, 15.976], [6.648, 3.384, 16.794], [5.291, 8.841, 16.505], [4.354, 4.326, 12.746], [0.14, 4.434, 17.139], [3.247, 3.509, 19.077], [8.288, 9.369, 16.418], [4.625, 1.336, 13.56], [3.096, 0.55, 15.717], [6.11, 1.473, 16.389], [8.691, 5.014, 14.439], [4.233, 10.213, 13.086], [2.654, 3.805, 12.402], [9.776, 9.132, 15.585], [6.847, 2.832, 13.392], [5.708, 4.388, 15.683], [1.188, 7.264, 15.919], [4.593, 4.912, 14.375], [6.025, 1.822, 14.641], [4.246, 4.597, 16.742], [3.426, 0.532, 19.931], [1.826, 9.893, 15.817], [10.367, 6.067, 16.59], [6.018, 5.947, 17.972], [1.747, 2.878, 13.846], [7.13, 3.964, 18.469], [4.145, 7.55, 16.118]]}, "structure_after_r2SCAN": {"cell_angstrom": [10.5, 10.5, 29.0], "elements": "O Si Si Si O O O Si O O O O O O O Si O O Si Si O O Si O O Si O O Si O Si O Si O Si O O O Si O O O O O Si Si O O O Si O O O O Si O O Si O O O O O Si O Si O Si Si Si O O O O Hf O O O Hf Hf O Hf O Hf Hf O O Hf O O O O Hf O O O O Hf Hf O O O Hf O O Hf O O O O Hf O Hf Hf O O Hf Hf Hf O O O O O O O O O Hf O O Hf Hf Hf Hf O O O O Hf O O O O O O O O O Al Al O O Al Al Al Al Al O O O Al Al O O O O O O Al O Al Al O", "tags": "000101011001010100111011011100010111100000010000100101010111101011000101121212111112222212121112122222221121222112121211212212111121221211222111111111111111111111111111111111", "positions_angstrom": [[7.743, 0.365, 5.361], [9.655, 6.299, 7.98], [7.18, 1.645, 6.236], [8.232, 6.763, 10.718], [1.966, 5.513, 5.563], [2.735, 4.087, 9.492], [10.245, 7.582, 7.195], [2.446, 9.253, 10.122], [1.158, 10.14, 10.59], [6.762, 8.245, 5.166], [7.498, 1.3, 7.814], [9.879, 1.607, 10.501], [8.402, 5.485, 7.329], [6.291, 10.039, 11.928], [0.429, 5.288, 7.901], [9.446, 1.543, 12.102], [3.124, 0.401, 6.587], [3.268, 7.054, 7.325], [0.622, 8.636, 15.014], [1.916, 3.595, 10.78], [6.775, 6.436, 10.188], [9.973, 4.476, 5.609], [5.267, 6.507, 10.78], [5.087, 7.767, 11.775], [5.882, 6.712, 7.154], [1.652, 7.415, 12.479], [8.231, 8.168, 11.483], [7.568, 10.087, 9.811], [1.796, 0.036, 7.457], [5.55, 1.588, 6.037], [4.544, 6.226, 7.912], [2.31, 7.942, 11.08], [3.195, 3.532, 8.004], [9.285, 6.686, 9.501], [10.227, 5.168, 11.997], [8.598, 5.565, 11.828], [0.346, 6.626, 11.95], [1.057, 1.199, 8.352], [6.973, 10.341, 8.363], [4.412, 6.795, 5.027], [4.245, 4.676, 7.53], [9.366, 8.758, 5.175], [4.045, 2.17, 8.112], [4.905, 5.16, 11.494], [7.913, 9.271, 5.756], [8.308, 4.665, 5.932], [7.144, 5.593, 5.128], [2.264, 9.379, 8.503], [1.936, 2.007, 10.654], [2.872, 6.86, 5.748], [5.365, 10.351, 8.005], [4.415, 6.667, 9.435], [7.734, 9.245, 7.404], [3.977, 9.749, 10.403], [6.051, 6.814, 5.542], [0.436, 4.261, 10.863], [7.751, 3.126, 5.906], [7.775, 9.712, 11.375], [8.168, 2.489, 12.375], [2.916, 1.592, 14.108], [0.226, 1.848, 13.039], [1.903, 3.441, 6.992], [1.11, 8.58, 13.462], [0.908, 4.65, 6.469], [2.545, 6.383, 13.324], [4.819, 9.357, 11.752], [0.64, 10.018, 6.486], [0.274, 8.526, 5.995], [4.538, 0.976, 7.155], [0.805, 1.088, 9.969], [1.712, 7.989, 5.357], [8.87, 0.018, 12.22], [6.616, 8.152, 15.406], [1.75, 5.243, 21.649], [9.652, 1.665, 19.373], [9.723, 1.748, 21.443], [2.648, 1.414, 16.876], [1.751, 8.744, 21.652], [4.244, 1.732, 19.311], [4.052, 4.987, 18.502], [0.354, 1.698, 17.775], [9.65, 5.298, 19.252], [8.391, 6.965, 19.74], [3.216, 8.742, 23.05], [5.881, -0.0, 21.948], [6.996, 1.751, 21.65], [4.468, 5.249, 21.465], [5.881, 6.997, 21.948], [0.337, 8.968, 17.843], [4.511, -0.004, 23.422], [3.271, 6.791, 19.171], [7.326, 3.5, 23.466], [6.96, 6.876, 18.273], [5.511, 3.545, 19.342], [7.821, 1.992, 18.594], [6.993, 8.749, 21.653], [8.708, 5.989, 15.243], [3.216, 1.742, 23.05], [8.473, 1.748, 23.03], [9.765, 6.998, 23.397], [7.325, 0.0, 23.465], [9.722, 5.247, 21.442], [3.215, 5.243, 23.047], [4.468, 8.748, 21.466], [0.575, 7.022, 19.819], [1.593, 0.024, 18.065], [2.068, 6.992, 23.466], [8.498, -0.164, 19.608], [2.068, 3.493, 23.465], [4.512, 6.994, 23.423], [0.636, -0.007, 21.93], [6.91, 4.208, 14.088], [1.582, 7.273, 18.021], [0.636, 3.493, 21.928], [2.838, 8.848, 17.855], [2.068, -0.008, 23.47], [6.967, -0.047, 18.36], [8.473, 5.247, 23.03], [1.626, 3.31, 17.122], [0.013, 3.507, 19.792], [9.766, 3.494, 23.398], [8.062, 8.623, 17.737], [9.764, -0.003, 23.398], [4.512, 3.496, 23.424], [5.713, 7.106, 19.758], [4.469, 1.75, 21.467], [5.61, -0.078, 19.875], [2.133, 5.43, 17.373], [4.231, 8.675, 19.346], [7.85, 4.84, 18.506], [1.751, 1.741, 21.652], [2.868, 5.755, 15.237], [0.636, 6.994, 21.928], [8.472, 8.747, 23.03], [9.527, 8.597, 19.321], [6.995, 5.248, 21.651], [1.662, 3.788, 15.112], [9.96, 6.675, 17.749], [7.326, 6.997, 23.464], [5.881, 3.498, 21.948], [9.721, 8.747, 21.443], [5.361, 1.201, 17.746], [0.453, 0.056, 19.815], [5.539, 8.715, 17.789], [10.07, 4.473, 13.428], [7.353, 0.173, 16.336], [5.038, 2.631, 12.408], [4.558, -0.195, 15.644], [6.415, 3.032, 16.435], [5.051, 8.587, 16.002], [4.227, 4.194, 12.676], [-0.155, 4.295, 17.128], [2.922, 3.28, 18.9], [8.002, 9.034, 15.907], [4.475, 1.183, 13.338], [2.911, 0.409, 15.456], [5.934, 1.213, 16.024], [8.43, 5.007, 13.896], [4.022, 10.053, 12.942], [2.495, 3.752, 12.342], [9.572, 8.94, 15.202], [6.683, 2.698, 13.209], [5.517, 4.394, 15.735], [0.968, 7.076, 15.685], [4.428, 4.735, 14.317], [5.968, 1.481, 14.287], [3.897, 4.136, 16.608], [3.081, 0.144, 19.475], [1.562, 9.815, 15.672], [10.069, 5.825, 16.236], [5.745, 5.573, 17.232], [1.575, 2.748, 13.687], [6.879, 3.404, 18.13], [3.866, 7.3, 15.799]]}, "run_times": ["melt and quench of 2 cells with the learned potential PET-MAD, 64 runs (174 atoms): 3,056 to 6,190 s each on 4 vCPUs (AMD EPYC).", "r²SCAN relaxation, 128 runs (174 atoms): 103 to 1,002 s each on 16 vCPUs (AMD EPYC, Intel Xeon).", "HSE06 single point, 4 runs (174 atoms): 357 to 930 s each on 16 vCPUs (AMD EPYC, Intel Xeon)."]}